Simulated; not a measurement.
{"film": "amorphous Ga₂O₃", "defect": "one added H", "method": "Plane-wave PAW DFT in VASP 6.6.1, with the potentials In_d, Ga_d_GW, Zn, O and H, at 450 eV, in a periodic amorphous cell of about 72 metal atoms, made self-consistent at the one k-point (¼, ¼, ¼). Each run begins with a rough one in PBEsol, which in a charged cell gives a BRMIX warning, as it starts from neutral atoms. Every run is a single point at a structure that r²SCAN relaxed in our DFT code, in a cell that a learned potential had quenched. A defect's structure is a minimum from a search about one site. It needn't be the lowest there, nor its charge the stable one. The cell has one defect for about 100 O, and a uniform background cancels any charge. Its O are matched to the perfect film's by the least movement, which also names any vacant site, and a distance from the defect is from the nearest of that site and its H. r²SCAN and LAK are meta-GGAs, and HSE06 is a screened hybrid. A shift is a core electron's binding energy, as XPS sees it, less its element's mean in the perfect cell. An initial-state shift has no hole, and is that of the depth of r²SCAN's 1s level, for the metals too. A shift with the hole comes from the cost in total energy of taking an electron from one atom's O 1s, In 3d, Ga 2p or Zn 2p shell and out of the cell, while the valence electrons relax, without spin, and the atoms and the other core electrons are held. That cost less the 1s level's depth is set against its mean over eight O, or two atoms of that metal, drawn at random from the perfect cell, and the difference is added to the initial-state shift. A defect's cell is aligned with the perfect one on the levels of the half of the atoms that lie furthest from the defect. The atoms described are any hydroxyl's O, the nearest metal to any H on metal and, where electrons are trapped, the nearby metal or pair of metals whose spheres gain most s electrons in r²SCAN. Beside an H, those must also match the metals that hold the electrons in our DFT code. If that leaves no O or no metal, the most changed one is added, which is that within 4 Å whose 1s level the defect moves most, up or down. In, Ga and Zn count as bonded to O within 2.65, 2.35 and 2.5 Å, and to H within 2.45, 2.2 and 2.25, and H to O within 1.3.", "film's_making": "The film is modelled by 8 cubic, periodic and stoichiometric cells of 180 atoms, with no surface and no hydrogen of their own. A learned potential cooled each from a melt, at 10 K/ps from 1,900 to 700 K, at no pressure. r²SCAN relaxed the cells to zero pressure, though a cube keeps a shear stress of about 1 GPa, and aged them: it put a vacancy (neutral, and +2) or a proton at each O, or a hydride beside each metal atom, relaxed, undid that and relaxed again, and kept any form that was over 0.04 eV lower with no O–O or metal–metal bond. A wider search can still find lower ones. A sputtered or ALD film isn't made so, and its structure may differ.", "known_errors": "An initial-state shift can have the wrong sign beside a defect: in our first 450 or so defects, r²SCAN's hole added 0.4 to 1.0 eV at a hydroxyl, and took 0.3 to 1.0 eV from a metal with trapped electrons, 0.2 ± 0.1 from a hydride's metal and 0.1 ± 0.2 from an O beside a vacancy. Beside a charged defect that was alone, with no free carriers, the shifts would be roughly 0.2 eV higher for each positive charge and lower for each negative one, which can be 100% of them, and that isn't added. The few drawn atoms leave the zero of the shifts with a hole unsure by about 0.04 eV, or 8% of a shift of 0.5 eV. In five defects' cells, a cutoff of 600 eV or four k-points moved r²SCAN's shifts by at most 0.01 eV, or 2% of their mean size. Between gases, such shifts were within about 5% of those of PySCF with all electrons, though each metal had only two or three gases. No larger cell was tried, and no second code has repeated a film.", "lab_check": "Against hydroxyls' measured O 1s shifts in eight crystalline hydroxides and oxyhydroxides, r²SCAN's were 14% (0.16 eV) off on average, mostly too small, which passes our bar of 25%. LAK's and HSE06's were 12% off. In amorphous InGaZnO₄, ZnGa₂O₄ and ZnAl₂O₄, seven separations of O 1s from a metal's line, less the same in that metal's own oxide, were 92% (0.23 eV) off in r²SCAN, which misses that bar, though the sources themselves scatter by 0.1 to 0.3 eV. The shifts of metal–metal bonds in GaSe and InSe had the right sign and were 33% too small, but are too few for a test. No shift at a vacancy or a hydride was checked.", "series": "XPS shifts: added H atoms in amorphous Ga₂O₃", "cell": {"name": "cell 5, site 112", "atoms_with_no_defect": "Ga72 O108", "side_Å": 12.87, "film's_density_g/cm³": 5.26}, "charge": "−1", "hydrogen_is": "H on metal", "atoms_within_4_Å_of_the_defect_or_described_below,_by_their_numbers_in_this_cell,_xyz_in_Å": "H 180: 0.00 0.00 0.00; Ga 19: -1.20 -0.92 -0.32; Ga 11: 1.66 1.26 -1.30; O 91: 2.20 1.03 0.49; O 142: 0.31 0.77 -2.47; O 146: -2.54 -0.06 0.69; O 112: 0.46 -2.17 -1.67; Ga 1: -1.70 0.73 2.15; O 85: -0.61 2.15 1.79; O 109: -1.23 -2.56 0.44; O 77: -1.93 -1.15 -2.03; Ga 13: 1.28 2.21 1.66; O 158: 0.80 2.87 -0.95; O 76: -0.88 -0.67 3.01; Ga 56: -0.32 -0.98 -3.07; Ga 38: -0.76 2.42 -2.03; O 124: -1.93 2.79 -0.58; Ga 32: 0.41 -3.41 -0.22; O 157: 3.40 -1.63 0.50; O 166: 1.25 -3.30 1.52; Ga 45: 3.80 0.06 0.86; O 79: -2.34 1.54 -2.72", "about_this_form": ["This form came from a search for H on metal, which usually isn't the lowest at this charge: in r²SCAN a hydroxyl beside a metal–metal bond is often lower.", "The film doesn't go back once this defect is undone, so its changes include a lasting rearrangement."], "atoms": [{"line": "O 1s of atom 112", "is": "the most changed O within 4 Å", "neighbours_(and_how_many_O_each_metal_has)": "Ga at 1.91 Å (5 O), Ga at 1.96 Å (5 O), Ga at 1.99 Å (5 O)", "from_the_defect_Å": 2.78, "in_the_perfect_film": "Ga at 1.82 Å (4 O), Ga at 1.87 Å (5 O), Ga at 2.16 Å (5 O)", "moved_from_there_Å": 1.86, "initial-state_shift_in_r²SCAN_eV": -0.73, "of_which_the_change_from_the_perfect_film_eV": -0.89, "shift_with_the_hole_eV": {"r²SCAN": -0.93, "LAK": -0.93, "HSE06": -0.95}}, {"line": "Ga 2p of atom 19", "is": "the nearest metal to an H on metal", "neighbours": "O at 1.82, 1.88 and 1.89 Å; H at 1.54 Å; nearest metal Ga at 2.89 Å", "from_the_defect_Å": 1.54, "in_the_perfect_film": "O at 1.80, 1.82, 1.82 and 1.85 Å; nearest metal Ga at 2.85 Å", "moved_from_there_Å": 0.22, "initial-state_shift_in_r²SCAN_eV": -0.28, "of_which_the_change_from_the_perfect_film_eV": -0.43, "shift_with_the_hole_eV": {"r²SCAN": -0.4, "LAK": -0.41, "HSE06": -0.46}}], "other_atoms_within_4_Å": {"columns": "the atom (and its neighbours), its distance from the defect in Å, its initial-state shift in r²SCAN, and the change in that from the perfect film, in eV", "rows": ["Ga 11 (4 O, was 5 O) 2.46 0.50 0.26", "O 91 (Ga3) 2.48 0.80 0.34", "O 142 (Ga3, was Ga4) 2.61 0.41 0.20", "O 146 (Ga3) 2.63 0.17 -0.52", "Ga 1 (4 O) 2.84 0.23 -0.13", "O 85 (Ga3) 2.86 0.54 -0.10", "O 109 (Ga3) 2.87 -0.50 -0.84", "O 77 (Ga3) 3.03 0.15 -0.24", "Ga 13 (4 O) 3.04 0.26 0.13", "O 158 (Ga3) 3.12 -0.10 0.03", "O 76 (Ga3) 3.20 0.30 -0.01", "Ga 56 (5 O) 3.24 0.16 -0.26", "Ga 38 (5 O) 3.25 0.17 0.09", "O 124 (Ga3) 3.44 -0.19 -0.11", "Ga 32 (5 O, was 4 O) 3.44 -0.42 -0.64", "O 157 (Ga3) 3.81 -0.24 -0.03", "O 166 (Ga3) 3.84 0.37 -0.35", "Ga 45 (4 O) 3.89 -0.13 0.10", "O 79 (Ga3) 3.90 -0.08 -0.06"]}, "initial-state_shifts_in_r²SCAN_of_the_cell's_108_O": {"mean_change_from_the_perfect_film_of_the_13_within_4_Å_eV": -0.2, "greatest_eV": {"here": 1.35, "at_the_same_sites_in_the_perfect_film": 1.3}, "number_over_+0.8_eV": {"here": 1, "at_the_same_sites_in_the_perfect_film": 1}}, "rough_addition_to_the_shifts_beside_the_defect_if_it_were_alone,_with_no_background_or_free_carriers,_as_a_point_charge_in_the_film's_calculated_static_permittivity_eV": -0.23, "mean_seconds_for_one_hole_on_16_vCPUs,_with_the_last_two_starting_from_r²SCAN's_orbitals": {"the start in PBEsol": 269, "r²SCAN": 363, "LAK": 380, "HSE06": 2901}, "run_times": ["r²SCAN ground state, with core levels and field gradients, in VASP, 2 runs (180 to 181 atoms): 624 to 764 s each on 16 vCPUs (AMD EPYC, Intel Xeon).", "single points with a core hole in r²SCAN, then LAK, then HSE06, in VASP, 2 runs (181 atoms): 3,040 to 4,789 s each on 16 vCPUs (AMD EPYC).", "LAK ground state, with core levels and field gradients, in VASP (181 atoms): 809 s on 16 vCPUs (AMD EPYC).", "HSE06 ground state, with core levels and field gradients, in VASP (181 atoms): 3,174 s on 16 vCPUs (AMD EPYC)."]}